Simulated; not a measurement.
{"material": "amorphous Si₇₆B₂₄ oxynitride with 12% N", "nominal_atomic_percent": {"B": 8.65, "N": 7.67, "O": 56.27, "Si": 27.4}, "how_its_cells_were_made": "The learned potential PET-MAD-S 1.6 cooled 6 melts of about 98 atoms (starting temperature 4400 to 4500 K) at 120 K/ps, with its pressure corrected to DFT's, to 45% of their starting temperature, and then to 300 K in a few ps. VASP, in r²SCAN+rVV10 without spin, then relaxed each glass's atoms and volume at 0 K. Springs kept the hot anions from pairing. So fast a quench leaves more disorder than a real glass has, and the composition may really crystallise or unmix.", "caution": "Some of these results are doubtful; see the notes after them.", "cell": "Number 6 of 6. One cell's values scatter about the glass's.", "atoms_in_the_cell": {"B": 9, "N": 7, "O": 55, "Si": 26}, "structure": {"method": "A learned potential's quench, last relaxed in r²SCAN+rVV10 by our DFT code.", "cubic_cell_side_angstrom": 11.058, "positions_angstrom": {"B": [[9.57, 9.67, 2.34], [10.99, 4.36, 1.62], [7.92, 0.86, 6.97], [9.47, 4.56, 6.2], [2.22, 10.77, 11.05], [9.3, 1.01, 0.2], [2.12, 1.67, 3.5], [6.34, 5.14, 9.32], [9.25, 10.05, 5.77]], "N": [[10.47, 10.5, 2.7], [0.21, 4.42, 0.22], [10.62, 10.56, 5.58], [7.0, 6.16, 8.76], [5.34, 5.06, 10.51], [8.48, 8.83, 2.23], [6.65, 3.67, 9.08]], "O": [[4.4, 7.62, 10.38], [3.84, 8.13, 7.03], [1.47, 2.87, 3.66], [7.96, 2.76, 3.23], [5.46, 10.03, 6.43], [1.2, 4.92, 2.21], [1.05, 0.0, 10.41], [0.97, 7.58, 6.83], [1.92, 9.94, 6.88], [1.51, 0.55, 3.93], [5.17, 3.05, 4.31], [6.44, 7.96, 3.69], [4.93, 6.68, 1.74], [0.71, 3.14, 9.02], [9.62, 4.2, 4.87], [10.75, 10.25, 8.29], [2.93, 1.88, 9.1], [10.08, 3.82, 2.37], [6.99, 3.33, 0.82], [4.22, 9.82, 8.95], [4.94, 2.23, 10.75], [2.66, 3.32, 0.33], [0.93, 1.22, 7.28], [2.74, 9.52, 0.13], [3.48, 4.71, 3.29], [6.41, 8.7, 8.32], [5.9, 5.5, 3.92], [8.41, 4.06, 6.88], [10.99, 6.44, 9.1], [8.46, 10.66, 6.71], [8.78, 8.99, 4.99], [5.91, 1.45, 2.34], [7.17, 8.05, 10.88], [8.34, 1.7, 7.96], [3.33, 1.72, 2.89], [2.45, 3.13, 6.85], [2.97, 0.75, 0.43], [6.96, 10.45, 4.15], [2.18, 8.24, 8.99], [4.77, 0.57, 4.62], [2.83, 5.92, 0.34], [4.06, 4.95, 5.85], [10.15, 2.06, 11.02], [1.91, 5.45, 7.64], [8.89, 8.05, 8.99], [7.5, 6.38, 1.93], [8.28, 1.09, 1.12], [1.6, 5.01, 5.06], [9.3, 3.8, 9.31], [6.85, 1.19, 6.16], [9.48, 6.92, 0.3], [10.4, 5.41, 6.74], [10.95, 8.74, 10.44], [9.49, 10.89, 10.6], [10.17, 1.72, 4.12]], "Si": [[4.7, 4.57, 4.4], [3.4, 8.79, 9.92], [2.26, 8.44, 7.38], [10.95, 0.27, 4.06], [4.82, 1.7, 3.49], [10.59, 3.32, 10.11], [1.76, 2.33, 8.08], [1.95, 4.39, 3.62], [0.52, 10.75, 6.99], [8.11, 3.32, 8.3], [8.16, 7.56, 1.01], [0.46, 6.22, 7.58], [6.16, 6.63, 2.79], [10.81, 10.24, 9.9], [9.45, 3.09, 3.72], [6.06, 11.05, 5.37], [5.96, 3.47, 10.62], [1.88, 4.68, 0.54], [7.65, 9.03, 3.8], [2.55, 4.66, 6.38], [4.46, 6.28, 0.22], [7.29, 7.68, 9.23], [3.37, 2.05, 10.65], [5.01, 9.13, 7.68], [10.07, 7.48, 9.93], [7.3, 2.15, 1.87]]}}, "density": {"method": "The volume that VASP's r²SCAN+rVV10 gave after the learned potential's quench.", "known_error": "It was 4% from the measured density (root mean square) in 45 oxide glasses and dense films.", "g_per_cm3": 2.22}, "thermal_conductivity": {"method": "Calculated by the harmonic theory of Allen and Feldman, in r²SCAN+rVV10 without spin, by our plane-wave PAW DFT code. That relaxed the cell's atoms again at its volume, to 0.003 eV/Å, and found its force constants by perturbation theory, at 500 eV and Γ. They were interpolated to 4×4×4 wavevectors, with the long-ranged forces of the Born charges. A mode's diffusivity sums its couplings to the others by the heat flux, and we gave that sum's delta function a Gaussian's standard deviation of 1.7 meV, which is four spacings of the lower half of the modes. The modes have Bose–Einstein statistics, and the structure is frozen at every temperature. Anharmonicity, the long free paths of sound waves, any electrons' heat and a film's interfaces are left out.", "known_error": "It usually reads low, and it failed its check on films. For about 55 bulk oxide glasses at room temperature, it gave a median 0.8 of the measured value, and 0.65 to 1.1 for eight in ten. About a quarter of those were measured as diffusivities, which we multiplied by our own heat capacities. For 19 oxide and nitride films the median was 0.8 too, but that range was 0.5 to 1.6, and it predicted the changes between one laboratory's films no better than assuming none. In–Zn and In–Ga–Zn oxides read 0.45 to 0.75, and no oxide of Hf or Zr could be checked. Other temperatures are nearly unchecked, and the cold values can be much lower still, as Si₃N₄'s was at 100 K.", "at_300_k_w_per_m_k": 0.839, "along_x_y_and_z_at_300_k_w_per_m_k": [0.869, 0.795, 0.854], "by_temperature_w_per_m_k": {"100 K": 0.399, "150 K": 0.565, "200 K": 0.684, "250 K": 0.772, "300 K": 0.839, "400 K": 0.932, "500 K": 0.991, "600 K": 1.03}}, "dielectric_response": {"method": "Perturbation theory in r²SCAN+rVV10 by our DFT code, on a shifted 2×2×2 mesh, with the ions' part from the harmonic modes at Γ. One soft mode can dominate that part in a cell.", "known_error": "These weren't themselves checked against measurements. In 356 oxide cells both constants were a median 2% above those of a method in VASP, whose static constant erred by about 25% against measured oxides. That one was 1.6 to 1.8 times too high for five of nine films with much La or Zr, and only 0.4 to 0.6 of the four highest measured constants, those of Nb₂O₅, SrTa₂O₆, LaLuO₃ and a bismuth borate.", "electronic_dielectric_constant": 2.3, "static_dielectric_constant": 4.08, "mean_born_charges_e": {"B": 2.08, "N": -1.89, "O": -1.63, "Si": 3.23}}, "notes_on_the_results": {"caution": ["In this cell, as last relaxed in r²SCAN+rVV10 by our DFT code, boron has only two neighbours within 2 Å at 1 of 9 sites. The learned potential's fast quench often leaves such atoms, which a real glass needn't have. In r²SCAN+rVV10, cells with them typically have a harmonic mode at 1,800 to 2,100 cm⁻¹, which cells without them lack."]}, "run_times": ["r²SCAN+rVV10 relaxation, perturbation theory with a field and Allen–Feldman sums in our DFT code (97 atoms): 444 s on 16 vCPUs (AMD EPYC)."]}